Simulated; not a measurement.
{"formula": "CdCrO4", "space_group": "C2/m", "property": "band gap under pressure", "method": {"name": "r²SCAN, from cells of slightly less and more volume with the shape and atoms relaxed, at 0 K", "program": "dft", "known_error": "In our tests of r²SCAN on nine mostly stiff crystals without moments, the gap's dE/d ln V was on average 1.0 eV from the measured one and its dE/dP 7 meV per GPa, though a soft crystal's error per GPa can be many times that."}, "notes": ["The remaining notes are on the crystal's structure and ground state.", "A real form can lie above another if it is made at high pressure or temperature. DFT can also misrank two forms, as r²SCAN puts rutile above anatase, and hcp Co above bcc.", "In a chromate or an alkali metal's vanadate, the gap in r²SCAN can be too wide, as four were by 15 to 23% in our tests."], "caution": "Some of these results are doubtful; see the notes after them.", "values": {"gap_slope_with_pressure_meV_per_GPa": -11.2, "gap_slope_with_log_volume_eV": 0.98, "least_direct_gap_slope_with_log_volume_eV": 0.5, "hydrostatic_bulk_modulus_GPa": 87.6}, "structure": {"cell": {"a": 10.423, "b": 9.696, "c": 7.078, "beta": 101.68}, "sites": [["Cd", "4g", 0, 0.1871, 0], ["Cd", "4i", 0.2115, 0, 0.3721], ["Cr", "4h", 0, 0.2547, 0.5], ["Cr", "4i", 0.2731, 0, 0.915], ["O", "4i", 0.1455, 0, 0.0373], ["O", "4i", 0.214, 0, 0.6859], ["O", "8j", 0.0448, 0.1583, 0.328], ["O", "8j", 0.1231, 0.3483, 0.5997], ["O", "8j", 0.1421, 0.3619, 0.0243]], "relaxed_in": "r²SCAN", "starting_structure": "a calculated one from the Materials Project"}, "ground_state": {"method": "r²SCAN", "program": "dft", "energy_above_hull_meV_per_atom": 15, "band_gap_eV": 2.68, "magnetic_order": "none"}, "notes_on_the_results": {"notes": ["With 2% less and more volume (steps of 0.02 in ln V), and the shape and atoms relaxed, the pressure changes by +1.84 and −1.67 GPa, which is a bulk modulus of 87.6 GPa. Each 1% of volume changes a by 0.28%, b by 0.37% and c by 0.33%, and the angles too.", "The r²SCAN gap changes by −22 meV when squeezed and by +17 meV when stretched, so dE/d ln V is 0.98 eV and dE/dP is −11.2 meV per GPa.", "The least direct gap changes by −11 meV when squeezed and by +9 meV when stretched, so its dE/d ln V is 0.50 eV and its dE/dP is −5.7 meV per GPa.", "Its elastic constants didn't settle whether the structure is mechanically stable, and these results are for it with its symmetry kept.", "A slope of under 1 eV in the volume is within the method's error, so even its sign is unsure.", "The remaining notes are on the crystal's structure and ground state.", "The crystal lies 15 meV per atom above another structure of this formula, one from the Materials Project in space group Cmcm."]}, "run_times": {"this_property": ["r²SCAN relaxation in a fixed cell, 7 runs (24 atoms, 120 k-points): from 16 s to 39 s (both of those: 5 steps) on 16 vCPUs, summing to 3.2 min.", "r²SCAN single point with band energies, 3 runs (24 atoms, 30 k-points): from 6 s (bands at 47 k-points) to 13 s (bands at 49 k-points) on 16 vCPUs, summing to 32 s.", "Together these used 61 vCPU-minutes."]}}